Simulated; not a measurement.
{"formula": "C14H12BrClN2O4", "space_group": "P2_1", "property": "relaxed structure and formation energy", "method": {"name": "r²SCAN+rVV10", "program": "dft", "known_error": "On molecular and organic crystals with hydrogen in our tests, none with a Hubbard U, it put 14 formation energies 0.1 eV per atom below their measured enthalpies, and made volumes 5% too small, on average. Its competing phases and elements may have used any of our builds. Put on one zero, their energies agreed within 0.13 meV per atom in nine of ten, but about one magnetic run in fifty ended in another state."}, "notes": ["The hull is built from a list of measured and predicted phases of these elements, in the same method. Most of those were relaxed by a learned potential and then loosely by DFT, which in a few left the potential's cell as it was.", "The formation energy leaves out zero-point energy, which matters with so much hydrogen, and in our tests those of compounds rich in N–H bonds lay 0.06 to 0.19 eV per atom below their measured enthalpies.", "The cohesive energy is relative to free atoms, and not to free molecules.", "An organic compound can lie far above the hull and still keep, since its bonds change only over high barriers.", "The groups are judged by their atoms' distances, and leave out bonds to metals.", "A label such as C1 counts that element's sites, in the structure's order.", "The formation energy is relative to graphite, H₂ molecules, O₂ molecules, N₂ molecules, solid Br₂ and Cl₂ molecules.", "Our list of phases has no other structure of this formula, so none was compared.", "In a crystal of molecules, the gap in r²SCAN+rVV10 was typically 35 to 45% narrower than by G₀W₀ in our tests."], "structure": {"cell": {"a": 11.355, "b": 4.842, "c": 13.227, "beta": 92.01}, "sites": [["C", "2a", 0.0799, -0.0131, 0.4101], ["C", "2a", 0.1244, 0.2672, 0.1296], ["C", "2a", 0.1739, 0.0655, 0.0692], ["C", "2a", 0.1866, 0.1075, 0.5587], ["C", "2a", 0.1932, 0.4095, 0.2011], ["C", "2a", 0.2346, 0.1803, 0.7974], ["C", "2a", 0.27, 0.302, 0.607], ["C", "2a", 0.2894, 0.33, 0.7134], ["C", "2a", 0.2934, 0.0119, 0.0819], ["C", "2a", 0.3132, 0.3525, 0.2131], ["C", "2a", 0.3416, 0.5, 0.5677], ["C", "2a", 0.3636, 0.151, 0.1531], ["C", "2a", 0.3673, 0.6119, 0.4658], ["C", "2a", 0.3896, 0.514, 0.2872], ["H", "2a", -0.0079, 0.0007, 0.4401], ["H", "2a", 0.0314, 0.3147, 0.1203], ["H", "2a", 0.0781, 0.0555, 0.3319], ["H", "2a", 0.1137, 0.7765, 0.4174], ["H", "2a", 0.1206, 0.9542, 0.0133], ["H", "2a", 0.1536, 0.5686, 0.2467], ["H", "2a", 0.2244, 0.9614, 0.7815], ["H", "2a", 0.2844, 0.2146, 0.868], ["H", "2a", 0.3652, 0.2246, 0.4068], ["H", "2a", 0.3694, 0.7339, 0.282], ["H", "2a", 0.457, 0.1079, 0.1614], ["H", "2a", 0.4825, 0.4876, 0.2702], ["O", "2a", 0.1468, 0.9096, 0.6023], ["O", "2a", 0.1577, 0.1766, 0.4634], ["O", "2a", 0.3839, 0.8632, 0.4572], ["O", "2a", 0.3981, 0.6346, 0.6433], ["N", "2a", 0.3652, 0.5268, 0.7354], ["N", "2a", 0.3701, 0.4299, 0.3907], ["Br", "2a", 0.3654, 0.7486, 0.9972], ["Cl", "2a", 0.0886, 0.3163, 0.8153]], "relaxed_in": "r²SCAN+rVV10", "before_relaxation": {"source": "a measured one from the Crystallography Open Database", "space_group": "P2_1", "cell": {"a": 11.565, "b": 4.893, "c": 13.332, "beta": 92.83}, "sites": [["C", "2a", 0.0774, 0, 0.4079], ["C", "2a", 0.1272, 0.2541, 0.1299], ["C", "2a", 0.1767, 0.0569, 0.0704], ["C", "2a", 0.186, 0.1088, 0.5556], ["C", "2a", 0.1946, 0.3976, 0.2012], ["C", "2a", 0.2374, 0.176, 0.7939], ["C", "2a", 0.2692, 0.3018, 0.6039], ["C", "2a", 0.2892, 0.3269, 0.7093], ["C", "2a", 0.294, 0.0082, 0.0828], ["C", "2a", 0.3141, 0.3416, 0.213], ["C", "2a", 0.3413, 0.4949, 0.5672], ["C", "2a", 0.3624, 0.1478, 0.1528], ["C", "2a", 0.3645, 0.6044, 0.4637], ["C", "2a", 0.3894, 0.5049, 0.2889], ["H", "2a", 0.002, 0.0019, 0.4383], ["H", "2a", 0.0466, 0.291, 0.1218], ["H", "2a", 0.0682, 0.0595, 0.3378], ["H", "2a", 0.1092, 0.8143, 0.4107], ["H", "2a", 0.1306, 0.9575, 0.022], ["H", "2a", 0.1605, 0.5323, 0.2417], ["H", "2a", 0.2349, 0.978, 0.7788], ["H", "2a", 0.2858, 0.2032, 0.8565], ["H", "2a", 0.3579, 0.2507, 0.4042], ["H", "2a", 0.3725, 0.7022, 0.2803], ["H", "2a", 0.443, 0.1107, 0.1596], ["H", "2a", 0.472, 0.4752, 0.276], ["O", "2a", 0.1473, 0.9145, 0.5989], ["O", "2a", 0.1556, 0.1835, 0.4627], ["O", "2a", 0.3769, 0.8528, 0.4545], ["O", "2a", 0.3977, 0.6283, 0.6413], ["N", "2a", 0.3655, 0.5186, 0.7336], ["N", "2a", 0.3684, 0.4248, 0.3907], ["Br", "2a", 0.3652, 0.7504, 0.9984], ["Cl", "2a", 0.0932, 0.2998, 0.8109]]}}, "values": {"formation_energy_eV_per_atom": -0.212, "energy_above_hull_meV_per_atom": 329, "cohesive_energy_eV_per_atom": 4.91, "band_gap_eV": 3.04, "gap_is_direct": true, "least_direct_gap_eV": 3.04, "density_g_per_cm3": 1.77, "volume_Å3_per_atom": 10.69, "magnetic_order": "none", "covalent_groups_of_non_metals_per_formula_unit": {"C14H12BrClN2O4": 1}, "dimensions_of_bonding": 0, "is_polar": true, "nearest_neighbours_Å": {"H–N": 1.02, "C–H": 1.08, "C–O": 1.21, "C–N": 1.31, "C–C": 1.37, "C–Cl": 1.81, "C–Br": 1.9}, "neighbours": {"C1": "3 H (1 at 1.08 and 2 at 1.09 Å) and 1 O at 1.44 Å", "C2, C3, C5 and C12": "1 H at 1.08 to 1.09 Å and 2 C at 1.39 Å (C–C–C 118 to 121°)", "C4": "2 O at 1.21 and 1.33 Å and 1 C at 1.47 Å", "C6": "2 H at 1.09 Å (111° apart), 1 C at 1.48 Å and 1 Cl at 1.81 Å (C–C–Cl 109°)", "C7 and C10": "3 C at 1.37 to 1.51 Å", "C8": "1 N at 1.31 Å and 2 C at 1.42 and 1.48 Å", "C9": "2 C at 1.39 Å (122° apart) and 1 Br at 1.90 Å", "C11": "1 O at 1.34 Å and 2 C at 1.37 and 1.49 Å", "C13": "1 O at 1.24 Å, 1 N at 1.33 Å (O–C–N 125°) and 1 C at 1.49 Å", "C14": "2 H at 1.09 Å (108° apart), 1 N at 1.45 Å and 1 C at 1.51 Å (N–C–C 111°)", "H1, H2, H3, H4, H5, H6, H7, H8, H10, H11 and H12": "1 C at 1.08 to 1.09 Å", "H9": "1 N at 1.02 Å, facing 1 O at 1.88 Å (N–H···O 167°)", "O1 and O3": "1 C at 1.21 to 1.24 Å", "O2": "2 C at 1.33 and 1.44 Å (115° apart)", "O4": "1 C at 1.34 Å and 1 N at 1.39 Å (C–O–N 110°)", "N1": "1 C at 1.31 Å and 1 O at 1.39 Å (C–N–O 106°)", "N2": "1 H at 1.02 Å and 2 C at 1.33 and 1.45 Å (C–N–C 122°)", "Br": "1 C at 1.90 Å", "Cl": "1 C at 1.81 Å"}, "lowest_mixture_of_other_formulas": [{"formula": "C", "share_of_atoms": 0.382}, {"formula": "H2O", "space_group": "R-3", "share_of_atoms": 0.176, "formation_energy_eV_per_atom": -1.067, "structure_is_from": "the Materials Project"}, {"formula": "NH4Br", "space_group": "P-43m", "share_of_atoms": 0.176, "formation_energy_eV_per_atom": -0.6, "structure_is_from": "the Materials Project"}, {"formula": "NH4Cl", "space_group": "P-43m", "share_of_atoms": 0.176, "formation_energy_eV_per_atom": -0.706, "structure_is_from": "the Materials Project"}, {"formula": "CO2", "space_group": "Pa-3", "share_of_atoms": 0.088, "formation_energy_eV_per_atom": -1.384, "structure_is_from": "the Materials Project"}], "energy_above_that_mixture_meV_per_atom": 329}, "measured": ["Measured at 90 K: a = 11.565 Å, b = 4.893 Å, c = 13.332 Å and β = 92.83° (Robins et al., Journal of combinatorial chemistry, 2007; COD 1556079). The relaxed volume is 3.5% smaller. In the measured cell, the relaxed fractional coordinates put every atom but H within 0.10 Å of its measured place, and every H within 0.23 Å. A measured place of H is often rough, above all where it was found with X-rays, which hardly see H and put it too near the atom that it is bonded to."], "notes_on_the_results": {"notes": ["DFT reaches this structure both by itself and after a learned potential has taken the relaxation's first steps. No distortion of lower symmetry was looked for, except any that an order of spins or orbitals brings, so the crystal may be unstable against one.", "The strongest bonds, judged by their lengths, form separate C₁₄H₁₂O₄N₂BrCl groups, and the shortest contact between those is H–O at 1.88 Å. Between atoms other than H it is O–N at 2.88 Å.", "No moments survive from a start with parallel spins.", "The band gap is direct, at a point near k = (0.42, 0.45, −0.39). The valence bands are as high at a point near k = (0.42, 0.45, 0.06), to within 0.01 eV. Here k is in the reciprocal axes of the conventional cell."]}, "run_times": {"relaxation_and_ground_state": ["The learned potential PET-MAD, first guess at the structure, which DFT may not use (68 atoms): 44 s on 4 vCPUs (Intel Xeon).", "r²SCAN+rVV10 single point, 2 runs (68 atoms, 12 k-points, spin-polarised): 20 s each on 16 vCPUs (AMD EPYC).", "r²SCAN+rVV10 relaxation, 3 runs (68 atoms): from 28 s (60 k-points, 2 steps) to 63 s (12 k-points, 15 steps) on 16 vCPUs, summing to 2.5 min.", "r²SCAN+rVV10 single point with band energies, 3 runs (68 atoms, 12 k-points): from 18 s (bands at 10 k-points) to 40 s (bands at 60 k-points) on 16 vCPUs, summing to 95 s.", "Together these used 79 vCPU-minutes."]}}